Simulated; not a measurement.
{"formula": "La2MgPt3Si4", "space_group": "P-4m2", "property": "electric field gradients and quadrupole couplings", "method": {"name": "r²SCAN", "program": "dft", "known_error": "These runs use's own PAW data, which differ from the ground state's."}, "notes": ["The gradients are for atoms at rest. Vzz is the tensor's principal value of largest size. A coupling is the size of eQVzz/h, for the isotope's tabulated quadrupole moment Q (Stone, IAEA, INDC(NDS)-0833, 2021). A site's number counts its element's sites in the structure's order.", "Spin–orbit coupling is left out, which can move the gradients at and beside Pt. In our tests it moved some heavy elements' by next to nothing, and Bi's in Bi₂Se₃ by over half."], "caution": "Some of these results are doubtful; see the notes after them.", "values": {"sites": {"La": {"Vzz_1e21_V_per_m2": 5.32, "asymmetry": 0.31, "isotope": "139La", "quadrupole_coupling_size_MHz": 26.5, "highest_NQR_line_MHz": 5.63}, "Mg": {"Vzz_1e21_V_per_m2": -0.84, "asymmetry": 0.0, "isotope": "25Mg", "quadrupole_coupling_size_MHz": 4.05, "highest_NQR_line_MHz": 1.22}, "Pt1": {"Vzz_1e21_V_per_m2": -9.83, "asymmetry": 0.0, "Vzz_axis": "along c"}, "Pt2": {"Vzz_1e21_V_per_m2": -2.66, "asymmetry": 0.35, "Vzz_axis": "along c (towards a neighbouring Si)"}, "Si1": {"Vzz_1e21_V_per_m2": -2.74, "asymmetry": 0.0}, "Si2": {"Vzz_1e21_V_per_m2": -2.81, "asymmetry": 0.0}, "Si3": {"Vzz_1e21_V_per_m2": -1.9, "asymmetry": 0.1}}}, "structure": {"cell": {"a": 4.277, "c": 10.295}, "sites": [["La", "2g", 0, 0.5, 0.2592], ["Mg", "1a", 0, 0, 0], ["Pt", "1b", 0.5, 0.5, 0], ["Pt", "2g", 0, 0.5, 0.6145], ["Si", "1c", 0.5, 0.5, 0.5], ["Si", "1d", 0, 0, 0.5], ["Si", "2g", 0, 0.5, 0.8544]], "relaxed_in": "r²SCAN", "starting_structure": "a calculated one from the Alexandria database"}, "ground_state": {"method": "r²SCAN", "program": "dft", "energy_above_hull_meV_per_atom": 1, "magnetic_order": "none"}, "notes_on_the_results": {"notes": ["At Pt2, a coarser mesh of k-points changes the gradient by 10%.", "By Löwdin's projections in the DFT code, Pt1's d orbitals hold 9.05 electrons, and dxy + dx²−y² − (dxz + dyz)/2 − dz² is +0.07, with z along the axis of Vzz; Pt2's d orbitals hold 8.90 electrons, and dxy + dx²−y² − (dxz + dyz)/2 − dz² is −0.05, with z along the axis of Vzz. These counts move charge from anions to cations, so they compare only between sites with like neighbours, and to about 0.03 electron. A positive imbalance makes Vzz more positive, but uneven p orbitals, which aren't counted, often outweigh it.", "The gradient at Pt1 and Pt2 is what is left of large parts that cancel.", "At La, Mg, Si1, Si2 and Si3, a coarser mesh of k-points may change the gradient by up to a quarter, or by 0.04 × 10²¹ V/m² where it is small.", "We haven't compared a gradient at Pt1 and Pt2 with measurement, so the known error doesn't cover it."]}, "run_times": {"this_property": ["r²SCAN single point with electric field gradients (10 atoms, 2,250 k-points): 91 s on 4 vCPUs (Intel Xeon).", "r²SCAN single point with electric field gradients on a coarser k-mesh as a check (10 atoms, 968 k-points): 64 s on 4 vCPUs (Intel Xeon).", "r²SCAN single point (10 atoms, 486 k-points): 35 s on 4 vCPUs (AMD EPYC).", "Together these used 13 vCPU-minutes."]}}